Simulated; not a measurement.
{"material": "amorphous Si₃₆H₂₇B₂₁N₁₆ at 2.011 g/cm³", "nominal_atomic_percent": {"B": 21.0, "H": 27.0, "N": 16.0, "Si": 36.0}, "how_its_cells_were_made": "Learned potentials (NEPs) cooled 6 melts of about 123 atoms (starting temperature 2900 to 3400 K) at 6.3 to 30 K/ps, at the stated density. Of several coolings of each, the amorphous one of lowest energy was annealed by the learned potential PET-MAD. The amorphous ones were 5 from NEP89 and 1 from the NEP fitted to PBEsol. VASP, in r²SCAN+rVV10 without spin, then relaxed each glass's atoms at 0 K. Springs hindered gas molecules from forming while it was hot. The density is an input. So fast a quench leaves far more dangling bonds than a real film has, and the composition may really crystallise or unmix.", "cell": "Number 4 of 5. One cell's values scatter about the glass's.", "atoms_in_the_cell": {"B": 26, "H": 32, "N": 20, "Si": 44}, "structure": {"method": "A learned potential's quench, last relaxed in r²SCAN+rVV10 by our DFT code.", "cubic_cell_side_angstrom": 11.474, "positions_angstrom": {"B": [[2.76, 10.04, 4.79], [5.86, 8.84, 2.92], [7.87, 0.96, 0.13], [4.93, 0.27, 7.36], [3.11, 2.55, 1.51], [2.64, 2.3, 8.41], [10.61, 8.36, 11.11], [0.12, 6.89, 6.23], [10.38, 11.15, 5.82], [7.95, 8.68, 8.64], [4.11, 1.75, 7.62], [3.58, 2.42, 9.78], [2.3, 1.49, 6.94], [9.13, 2.36, 11.45], [1.63, 11.44, 7.32], [2.14, 1.35, 9.92], [0.56, 6.76, 2.77], [8.17, 4.52, 5.91], [8.75, 10.87, 7.8], [10.93, 7.78, 9.69], [11.03, 2.03, 4.93], [10.8, 4.69, 1.99], [4.18, 7.5, 7.27], [8.14, 8.6, 3.84], [7.95, 6.87, 8.84], [1.2, 1.34, 8.35]], "H": [[10.47, 3.0, 4.48], [11.11, 1.31, 3.54], [6.97, 10.51, 5.7], [8.28, 4.21, 9.12], [0.79, 10.85, 6.72], [7.15, 2.3, 9.13], [6.16, 2.74, 2.08], [9.74, 2.64, 7.93], [11.36, 3.91, 6.8], [5.18, 7.63, 6.58], [0.09, 1.75, 8.38], [6.66, 6.43, 8.87], [5.09, 0.22, 1.8], [1.62, 9.94, 5.17], [7.23, 5.06, 5.37], [10.3, 0.22, 9.83], [1.26, 7.19, 6.08], [3.19, 7.94, 6.74], [6.32, 5.84, 3.15], [9.41, 2.7, 10.32], [10.22, 9.52, 7.15], [11.31, 4.46, 0.89], [5.57, 4.99, 9.93], [1.74, 8.4, 8.19], [4.74, 2.18, 10.0], [6.87, 8.02, 5.41], [10.36, 8.31, 8.79], [1.38, 4.88, 2.68], [5.16, 8.86, 3.9], [4.73, 2.74, 7.38], [11.45, 4.1, 2.84], [5.44, 4.87, 7.48]], "N": [[5.43, 8.21, 1.71], [8.26, 7.7, 7.68], [7.23, 9.37, 2.99], [8.21, 10.05, 8.92], [7.33, 9.72, 0.27], [8.09, 0.65, 7.44], [10.54, 7.74, 5.77], [1.79, 5.83, 2.64], [8.14, 7.04, 1.24], [7.55, 0.67, 1.61], [0.78, 8.05, 3.45], [10.45, 8.77, 0.89], [10.95, 10.42, 4.67], [7.8, 7.89, 5.03], [10.25, 1.12, 5.77], [9.51, 8.43, 3.36], [9.82, 10.42, 6.97], [9.17, 5.45, 6.4], [8.12, 3.08, 5.94], [10.81, 6.25, 2.25]], "Si": [[2.94, 4.43, 5.68], [7.97, 5.38, 0.56], [4.59, 8.55, 8.95], [9.92, 0.57, 11.23], [5.04, 5.09, 3.21], [3.65, 8.07, 1.45], [3.04, 2.22, 3.48], [7.44, 2.15, 2.6], [9.08, 3.62, 1.6], [6.85, 8.09, 0.65], [8.91, 7.17, 6.15], [10.88, 8.7, 4.35], [6.66, 0.32, 6.42], [9.09, 1.92, 6.82], [1.6, 10.95, 9.24], [1.29, 4.89, 10.71], [3.54, 11.36, 10.65], [1.58, 2.52, 5.36], [7.19, 2.51, 10.59], [2.57, 8.4, 3.7], [6.89, 2.19, 4.97], [3.16, 8.98, 10.8], [4.23, 4.19, 1.23], [6.42, 7.66, 9.9], [10.19, 10.46, 1.48], [2.0, 2.73, 11.36], [7.89, 10.47, 1.77], [1.2, 8.69, 9.56], [3.4, 10.93, 6.47], [2.68, 5.91, 0.95], [2.87, 4.26, 9.13], [4.09, 5.5, 7.58], [5.22, 10.84, 9.14], [6.0, 4.44, 11.25], [2.46, 11.37, 3.31], [8.82, 5.4, 9.86], [0.09, 11.3, 3.27], [11.03, 5.77, 9.45], [7.3, 10.79, 10.33], [3.08, 6.12, 3.99], [3.69, 0.6, 1.43], [4.81, 3.28, 4.64], [10.82, 5.26, 7.1], [9.67, 7.5, 1.94]]}}, "density": {"method": "It's an input.", "g_per_cm3": 2.01}, "pressure": {"method": "The static pressure at that density, in r²SCAN+rVV10 by our DFT code.", "known_error": "It was within 1.5 GPa of VASP's in 19 films. It depends on the quench, and isn't a prediction of a deposited film's stress.", "gpa": -0.7}, "thermal_conductivity": {"method": "Calculated by the harmonic theory of Allen and Feldman, in r²SCAN+rVV10 without spin, by our plane-wave PAW DFT code. That relaxed the cell's atoms again at its volume, to 0.003 eV/Å, and found its force constants by perturbation theory, at 500 eV and the k-point (¼, ¼, ¼). They were interpolated to 4×4×4 wavevectors. The long-ranged forces of the Born charges are left out in this cell, where the filled and empty levels at that k-point, which may be a defect's, lie within 0.5 eV, and the levels there are smeared by 0.05 eV. A mode's diffusivity sums its couplings to the others by the heat flux, and we gave that sum's delta function a Gaussian's standard deviation of 1.5 meV, which is four spacings of the lower half of the modes. The modes have Bose–Einstein statistics, and the structure is frozen at every temperature. Anharmonicity, the long free paths of sound waves, any electrons' heat and a film's interfaces are left out.", "known_error": "It failed its check, and can read far too low. For 17 films of silicon nitride, silicon and carbon at room temperature, it gave a median 0.7 of the measured value, and 0.4 to 1.0 for eight in ten. It told them apart no better than one constant does. Hydrogenated silicon came out at a third of the measured value, and a bulk diamond-like carbon at under a tenth. Three carbon films read 0.8 to 1.5 at room temperature, and 0.4 to 0.9 at 100 K.", "cautions": ["Some of these results are doubtful; see the notes after them."], "at_300_k_w_per_m_k": 0.643, "along_x_y_and_z_at_300_k_w_per_m_k": [0.542, 0.74, 0.646], "by_temperature_w_per_m_k": {"100 K": 0.344, "150 K": 0.468, "200 K": 0.55, "250 K": 0.605, "300 K": 0.643, "400 K": 0.689, "500 K": 0.716, "600 K": 0.731}, "notes_on_the_results": {"cautions": ["In this cell, halving or doubling the Gaussian changes the value at 100 K by 11%."]}}, "notes_on_the_results": {"remarks": ["One melt gave no relaxation. The relaxation stalled."]}, "run_times": ["r²SCAN+rVV10 relaxation, perturbation theory and Allen–Feldman sums in our DFT code (122 atoms): 603 s on 16 vCPUs (AMD EPYC)."]}